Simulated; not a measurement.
{"series": "Hf0.5Zr0.5O2 with 2n N on anion sites and n anion vacancies, in a cell of 32 formula units, stress-free", "what_changes": "the number n", "about": "These values are gathered from the members' own records, and the series may have further members that aren't given here. A pair of members is compared in the methods that have both. The methods disagree on it if two put it in opposite orders, each by more than any stated margin, and it's otherwise too close to tell if one is within that margin. Signs are counted likewise. A percentage is null where the mean size is within the margin. Agreement between methods doesn't show that they're right.", "quantities": [{"quantity": "the monoclinic (P2₁/c) phase's energy over the polar phase's, in meV per formula unit", "methods_and_checks": ["DFT, from structures that the learned potential PET-MAD proposed. Each semilocal functional has its own relaxations, and any other method is a single point on those of r²SCAN+rVV10. The nearest checks against measurements follow, for r²SCAN+rVV10. The tetragonal phase's energy over the monoclinic's at 0 K, against the heats of that change in hot HfO2 and ZrO2: 28% too high on 2 values (mark 30%); the change is 98% off. This missed our marks. Whether the dopants with which one lab found a high remanent polarisation (Y, La, Sr, Ba, Nd, Sm and Er) favour polar over monoclinic HfO2, at 6.25%, more than those with a low one (Al, Ga, In, Mg, Co and Ni): 42 of 42 pairs go the right way. This met our marks. The order within either group wasn't tested. Which way HfO2's phases move with more Y, Sr, Ba, Mg or Ce, against experiment: 5 of 6 go the right way. This met our marks. The wrong one is Mg's."], "members": [{"member": "n = 0 (Hf16Zr16O64)", "r²SCAN+rVV10": -38.9, "r²SCAN": -55.7, "PBEsol": -56.4, "LDA": -44.2, "HSE06": -65.6}, {"member": "n = 1 (Hf16Zr16O61N2)", "r²SCAN+rVV10": -48.9, "r²SCAN": -65.4, "PBEsol": -64.0, "LDA": -52.7, "HSE06": -75.9}, {"member": "n = 2 (Hf16Zr16O58N4)", "r²SCAN": -59.7, "PBEsol": -62.5, "LDA": -46.3, "HSE06": -74.3}, {"member": "n = 3 (Hf16Zr16O55N6)", "note": "Its own record lists a doubt. Of two searches for the stress-free polar phase, before any neutral vacancy was added, the less distorted cell was kept, which lay 23% of the way to another phase or variant. The other, at 37%, was 21 meV per formula unit lower in r²SCAN+rVV10.", "r²SCAN": -74.9, "PBEsol": -71.0, "LDA": -58.4, "HSE06": -87.5}]}, {"quantity": "the tetragonal (P4₂/nmc) phase's energy over the polar phase's, in meV per formula unit", "methods_and_checks": ["DFT, from structures that the learned potential PET-MAD proposed. Each semilocal functional has its own relaxations, and any other method is a single point on those of r²SCAN+rVV10. The nearest checks against measurements follow, for r²SCAN+rVV10. The tetragonal phase's energy over the monoclinic's at 0 K, against the heats of that change in hot HfO2 and ZrO2: 28% too high on 2 values (mark 30%); the change is 98% off. This missed our marks. Whether the dopants with which one lab found a high remanent polarisation (Y, La, Sr, Ba, Nd, Sm and Er) favour polar over monoclinic HfO2, at 6.25%, more than those with a low one (Al, Ga, In, Mg, Co and Ni): 42 of 42 pairs go the right way. This met our marks. The order within either group wasn't tested. Which way HfO2's phases move with more Y, Sr, Ba, Mg or Ce, against experiment: 5 of 6 go the right way. This met our marks. The wrong one is Mg's."], "members": [{"member": "n = 0 (Hf16Zr16O64)", "r²SCAN+rVV10": 53.9, "r²SCAN": 56.4, "PBEsol": 50.5, "LDA": 39.2, "HSE06": 54.2}, {"member": "n = 1 (Hf16Zr16O61N2)", "r²SCAN+rVV10": 29.1, "r²SCAN": 33.3, "PBEsol": 29.7, "LDA": 16.1, "HSE06": 33.1}, {"member": "n = 2 (Hf16Zr16O58N4)", "r²SCAN": 14.0, "PBEsol": 7.7, "LDA": -3.3, "HSE06": 11.6}, {"member": "n = 3 (Hf16Zr16O55N6)", "note": "Its own record lists a doubt. Of two searches for the stress-free polar phase, before any neutral vacancy was added, the less distorted cell was kept, which lay 23% of the way to another phase or variant. The other, at 37%, was 21 meV per formula unit lower in r²SCAN+rVV10.", "r²SCAN": -44.0, "PBEsol": -45.8, "LDA": -61.8, "HSE06": -46.0}]}, {"quantity": "the polar phase's gap, in eV", "methods_and_checks": ["DFT, from structures that the learned potential PET-MAD proposed. Each semilocal functional has its own relaxations, and any other method is a single point on those of r²SCAN+rVV10. The gap counts a defect's level. The nearest checks against measurements follow. The HSE06 gap, against a film of Hf0.5Zr0.5O2: 6% too high on 1 value (mark 10%). This met our marks."], "members": [{"member": "n = 0 (Hf16Zr16O64)", "r²SCAN+rVV10": 4.58, "r²SCAN": 4.58, "PBEsol": 4.03, "LDA": 4.05, "HSE06": 5.72}, {"member": "n = 1 (Hf16Zr16O61N2)", "r²SCAN+rVV10": 3.68, "r²SCAN": 3.73, "PBEsol": 3.31, "LDA": 3.28, "HSE06": 4.65}, {"member": "n = 2 (Hf16Zr16O58N4)", "r²SCAN+rVV10": 3.76, "r²SCAN": 3.76, "PBEsol": 3.29, "LDA": 3.35, "HSE06": 4.71}, {"member": "n = 3 (Hf16Zr16O55N6)", "note": "Its own record lists a doubt. Of two searches for the stress-free polar phase, before any neutral vacancy was added, the less distorted cell was kept, which lay 23% of the way to another phase or variant. The other, at 37%, was 21 meV per formula unit lower in r²SCAN+rVV10.", "r²SCAN+rVV10": 3.49, "r²SCAN": 3.52, "PBEsol": 3.08, "LDA": 3.07, "HSE06": 4.43}], "agreement": {"margin": 0.03, "all methods": {"on_each_member's_sign": {"agree": 4, "disagree": 0}, "on_each_pair's_order": {"agree": 5, "disagree": 0, "too_close_to_tell": 1}}, "r²SCAN against r²SCAN+rVV10": {"on_each_member's_sign": {"agree": 4, "disagree": 0}, "on_each_pair's_order": {"agree": 5, "disagree": 0, "too_close_to_tell": 1}, "mean_difference": 0.02, "mean_absolute_difference_as_percent_of_the_mean_size": 0.5, "mean_absolute_difference_in_changes_between_members_as_percent_of_their_mean_size": 5.4}, "PBEsol against r²SCAN+rVV10": {"on_each_member's_sign": {"agree": 4, "disagree": 0}, "on_each_pair's_order": {"agree": 5, "disagree": 0, "too_close_to_tell": 1}, "mean_difference": -0.45, "mean_absolute_difference_as_percent_of_the_mean_size": 11.6, "mean_absolute_difference_in_changes_between_members_as_percent_of_their_mean_size": 17.9}, "LDA against r²SCAN+rVV10": {"on_each_member's_sign": {"agree": 4, "disagree": 0}, "on_each_pair's_order": {"agree": 6, "disagree": 0}, "mean_difference": -0.44, "mean_absolute_difference_as_percent_of_the_mean_size": 11.3, "mean_absolute_difference_in_changes_between_members_as_percent_of_their_mean_size": 11.9}, "HSE06 against r²SCAN+rVV10": {"on_each_member's_sign": {"agree": 4, "disagree": 0}, "on_each_pair's_order": {"agree": 6, "disagree": 0}, "mean_difference": 1.0, "mean_absolute_difference_as_percent_of_the_mean_size": 25.8, "mean_absolute_difference_in_changes_between_members_as_percent_of_their_mean_size": 18.5}}}, {"quantity": "the barrier to uniform reversal by the tetragonal structure, in meV per formula unit", "methods_and_checks": ["DFT, from structures that the learned potential PET-MAD proposed. Each semilocal functional has its own relaxations, and any other method is a single point on those of r²SCAN+rVV10. A barrier is its top over the starting state, so it leaves out the larger climb from any lower structure on the way. Barriers have no measured values. The nearest checks against measurements follow, for r²SCAN+rVV10. The steepest slope of a uniform reversal's energy against its polarisation, on the route where it's least, against the coercive fields along c of (111) HfO2 films with Ce, Y or Zr: 7.7 times as large on 5 values (mark 50%). This missed our marks. Films switch by nuclei and moving walls."], "members": [{"member": "n = 0 (Hf16Zr16O64)", "r²SCAN+rVV10": 62.2, "r²SCAN": 61.1, "PBEsol": 59.2, "LDA": 56.9, "HSE06": 59.4}, {"member": "n = 1 (Hf16Zr16O61N2)", "r²SCAN+rVV10": 49.5, "r²SCAN": 50.8, "PBEsol": 47.9, "LDA": 42.8, "HSE06": 49.3}, {"member": "n = 2 (Hf16Zr16O58N4)", "note": "No value, as the reversed state distorted past our own limits for counting it as that phase, or changed its variant."}, {"member": "n = 3 (Hf16Zr16O55N6)", "note": "No value, as the reversed state relaxed to a structure nearer to the tetragonal phase."}], "agreement": {"margin": 2.0, "all methods": {"on_each_member's_sign": {"agree": 2, "disagree": 0}, "on_each_pair's_order": {"agree": 1, "disagree": 0}}, "r²SCAN against r²SCAN+rVV10": {"on_each_member's_sign": {"agree": 2, "disagree": 0}, "on_each_pair's_order": {"agree": 1, "disagree": 0}, "mean_difference": 0.1, "mean_absolute_difference_as_percent_of_the_mean_size": 2.1, "mean_absolute_difference_in_changes_between_members_as_percent_of_their_mean_size": 18.9}, "PBEsol against r²SCAN+rVV10": {"on_each_member's_sign": {"agree": 2, "disagree": 0}, "on_each_pair's_order": {"agree": 1, "disagree": 0}, "mean_difference": -2.3, "mean_absolute_difference_as_percent_of_the_mean_size": 4.1, "mean_absolute_difference_in_changes_between_members_as_percent_of_their_mean_size": 11.0}, "LDA against r²SCAN+rVV10": {"on_each_member's_sign": {"agree": 2, "disagree": 0}, "on_each_pair's_order": {"agree": 1, "disagree": 0}, "mean_difference": -6.0, "mean_absolute_difference_as_percent_of_the_mean_size": 10.7, "mean_absolute_difference_in_changes_between_members_as_percent_of_their_mean_size": 11.0}, "HSE06 against r²SCAN+rVV10": {"on_each_member's_sign": {"agree": 2, "disagree": 0}, "on_each_pair's_order": {"agree": 1, "disagree": 0}, "mean_difference": -1.5, "mean_absolute_difference_as_percent_of_the_mean_size": 2.7, "mean_absolute_difference_in_changes_between_members_as_percent_of_their_mean_size": 20.5}}}, {"quantity": "the barrier to uniform reversal across the cation planes, in meV per formula unit", "methods_and_checks": ["DFT, from structures that the learned potential PET-MAD proposed. Each semilocal functional has its own relaxations, and any other method is a single point on those of r²SCAN+rVV10. A barrier is its top over the starting state, so it leaves out the larger climb from any lower structure on the way. Barriers have no measured values. The nearest checks against measurements follow, for r²SCAN+rVV10. The steepest slope of a uniform reversal's energy against its polarisation, on the route where it's least, against the coercive fields along c of (111) HfO2 films with Ce, Y or Zr: 7.7 times as large on 5 values (mark 50%). This missed our marks. Films switch by nuclei and moving walls."], "members": [{"member": "n = 0 (Hf16Zr16O64)", "r²SCAN+rVV10": 148.2, "r²SCAN": 161.8, "PBEsol": 152.4, "LDA": 148.3, "HSE06": 181.5}, {"member": "n = 1 (Hf16Zr16O61N2)", "r²SCAN+rVV10": 163.8, "r²SCAN": 174.2, "PBEsol": 162.3, "LDA": 161.3, "HSE06": 192.0}, {"member": "n = 2 (Hf16Zr16O58N4)", "note": "No value, as the reversed state distorted past our own limits for counting it as that phase, or changed its variant."}, {"member": "n = 3 (Hf16Zr16O55N6)", "note": "No value, as the reversed state distorted past our own limits for counting it as that phase, or changed its variant."}], "agreement": {"margin": 2.0, "all methods": {"on_each_member's_sign": {"agree": 2, "disagree": 0}, "on_each_pair's_order": {"agree": 1, "disagree": 0}}, "r²SCAN against r²SCAN+rVV10": {"on_each_member's_sign": {"agree": 2, "disagree": 0}, "on_each_pair's_order": {"agree": 1, "disagree": 0}, "mean_difference": 12.0, "mean_absolute_difference_as_percent_of_the_mean_size": 7.7, "mean_absolute_difference_in_changes_between_members_as_percent_of_their_mean_size": 20.5}, "PBEsol against r²SCAN+rVV10": {"on_each_member's_sign": {"agree": 2, "disagree": 0}, "on_each_pair's_order": {"agree": 1, "disagree": 0}, "mean_difference": 1.35, "mean_absolute_difference_as_percent_of_the_mean_size": 1.8, "mean_absolute_difference_in_changes_between_members_as_percent_of_their_mean_size": 36.5}, "LDA against r²SCAN+rVV10": {"on_each_member's_sign": {"agree": 2, "disagree": 0}, "on_each_pair's_order": {"agree": 1, "disagree": 0}, "mean_difference": -1.2, "mean_absolute_difference_as_percent_of_the_mean_size": 0.8, "mean_absolute_difference_in_changes_between_members_as_percent_of_their_mean_size": 16.7}, "HSE06 against r²SCAN+rVV10": {"on_each_member's_sign": {"agree": 2, "disagree": 0}, "on_each_pair's_order": {"agree": 1, "disagree": 0}, "mean_difference": 30.8, "mean_absolute_difference_as_percent_of_the_mean_size": 19.7, "mean_absolute_difference_in_changes_between_members_as_percent_of_their_mean_size": 32.7}}}, {"quantity": "the barrier on the lowest free path found, in meV per formula unit", "methods_and_checks": ["DFT, from structures that the learned potential PET-MAD proposed. Each semilocal functional has its own relaxations, and any other method is a single point on those of r²SCAN+rVV10. A barrier is its top over the starting state, so it leaves out the larger climb from any lower structure on the way. On a free path the rows of atoms needn't reverse in step, so its barrier depends on the cell's size. The main method is r²SCAN+rVV10. The other methods have only the saddle that is highest in the main one. Barriers have no measured values. The nearest checks against measurements follow, for r²SCAN+rVV10. The steepest slope of a uniform reversal's energy against its polarisation, on the route where it's least, against the coercive fields along c of (111) HfO2 films with Ce, Y or Zr: 7.7 times as large on 5 values (mark 50%). This missed our marks. Films switch by nuclei and moving walls."], "members": [{"member": "n = 0 (Hf16Zr16O64)", "r²SCAN+rVV10": 56.8, "r²SCAN": 61.4, "PBEsol": 56.3, "LDA": 55.9}, {"member": "n = 1 (Hf16Zr16O61N2)", "r²SCAN+rVV10": 45.5, "r²SCAN": 45.4, "PBEsol": 43.1, "LDA": 39.5, "HSE06": 44.2}, {"member": "n = 2 (Hf16Zr16O58N4)", "note": "Not every route had a reversed state to search towards.", "r²SCAN+rVV10": 42.2, "r²SCAN": 39.3, "PBEsol": 41.9, "LDA": 46.8, "HSE06": 41.4}, {"member": "n = 3 (Hf16Zr16O55N6)", "note": "No value, for a reason that its own record gives."}]}, {"quantity": "the polarisation that reverses by the tetragonal structure, in μC/cm²", "methods_and_checks": ["DFT, from structures that the learned potential PET-MAD proposed. Each semilocal functional has its own relaxations, and any other method is a single point on those of r²SCAN+rVV10. The nearest checks against measurements follow, for r²SCAN+rVV10. The polarisation by the tetragonal route, against spontaneous ones inferred from Y-doped HfO2 films: 12% off on 3 values (mark 20%). This met our marks. That polarisation, against √3 times the remanent one of (111) HfO2 films with Ce, Y or Zr: 2.1 times as large on 5 values (mark 20%); the changes are 46% off; 2 of 2 go the right way. This missed our marks. A remanent value counts only the part of a film that is polar and switches."], "members": [{"member": "n = 0 (Hf16Zr16O64)", "r²SCAN+rVV10": 53.8, "r²SCAN": 52.0, "PBEsol": 54.5, "LDA": 56.7}, {"member": "n = 1 (Hf16Zr16O61N2)", "r²SCAN+rVV10": 49.4, "r²SCAN": 47.9, "PBEsol": 50.1, "LDA": 51.9}, {"member": "n = 2 (Hf16Zr16O58N4)", "note": "No value, as the reversed state distorted past our own limits for counting it as that phase, or changed its variant."}, {"member": "n = 3 (Hf16Zr16O55N6)", "note": "No value, as the reversed state relaxed to a structure nearer to the tetragonal phase."}], "agreement": {"margin": 0.3, "all methods": {"on_each_member's_sign": {"agree": 2, "disagree": 0}, "on_each_pair's_order": {"agree": 1, "disagree": 0}}, "r²SCAN against r²SCAN+rVV10": {"on_each_member's_sign": {"agree": 2, "disagree": 0}, "on_each_pair's_order": {"agree": 1, "disagree": 0}, "mean_difference": -1.65, "mean_absolute_difference_as_percent_of_the_mean_size": 3.2, "mean_absolute_difference_in_changes_between_members_as_percent_of_their_mean_size": 6.8}, "PBEsol against r²SCAN+rVV10": {"on_each_member's_sign": {"agree": 2, "disagree": 0}, "on_each_pair's_order": {"agree": 1, "disagree": 0}, "mean_difference": 0.7, "mean_absolute_difference_as_percent_of_the_mean_size": 1.4, "mean_absolute_difference_in_changes_between_members_as_percent_of_their_mean_size": 0.0}, "LDA against r²SCAN+rVV10": {"on_each_member's_sign": {"agree": 2, "disagree": 0}, "on_each_pair's_order": {"agree": 1, "disagree": 0}, "mean_difference": 2.7, "mean_absolute_difference_as_percent_of_the_mean_size": 5.2, "mean_absolute_difference_in_changes_between_members_as_percent_of_their_mean_size": 9.1}}}, {"quantity": "the polarisation that reverses across the cation planes, in μC/cm²", "methods_and_checks": ["DFT, from structures that the learned potential PET-MAD proposed. Each semilocal functional has its own relaxations, and any other method is a single point on those of r²SCAN+rVV10. The nearest checks against measurements follow, for r²SCAN+rVV10. The polarisation by the tetragonal route, against spontaneous ones inferred from Y-doped HfO2 films: 12% off on 3 values (mark 20%). This met our marks. That polarisation, against √3 times the remanent one of (111) HfO2 films with Ce, Y or Zr: 2.1 times as large on 5 values (mark 20%); the changes are 46% off; 2 of 2 go the right way. This missed our marks. A remanent value counts only the part of a film that is polar and switches."], "members": [{"member": "n = 0 (Hf16Zr16O64)", "r²SCAN+rVV10": 67.3, "r²SCAN": 68.5, "PBEsol": 67.0, "LDA": 66.7}, {"member": "n = 1 (Hf16Zr16O61N2)", "r²SCAN+rVV10": 67.3, "r²SCAN": 68.2, "PBEsol": 66.9, "LDA": 67.1}, {"member": "n = 2 (Hf16Zr16O58N4)", "note": "No value, as the reversed state distorted past our own limits for counting it as that phase, or changed its variant."}, {"member": "n = 3 (Hf16Zr16O55N6)", "note": "No value, as the reversed state distorted past our own limits for counting it as that phase, or changed its variant."}], "agreement": {"margin": 0.3, "all methods": {"on_each_member's_sign": {"agree": 2, "disagree": 0}, "on_each_pair's_order": {"agree": 0, "disagree": 0, "too_close_to_tell": 1}}, "r²SCAN against r²SCAN+rVV10": {"on_each_member's_sign": {"agree": 2, "disagree": 0}, "on_each_pair's_order": {"agree": 0, "disagree": 0, "too_close_to_tell": 1}, "mean_difference": 1.05, "mean_absolute_difference_as_percent_of_the_mean_size": 1.6, "mean_absolute_difference_in_changes_between_members_as_percent_of_their_mean_size": null}, "PBEsol against r²SCAN+rVV10": {"on_each_member's_sign": {"agree": 2, "disagree": 0}, "on_each_pair's_order": {"agree": 0, "disagree": 0, "too_close_to_tell": 1}, "mean_difference": -0.35, "mean_absolute_difference_as_percent_of_the_mean_size": 0.5, "mean_absolute_difference_in_changes_between_members_as_percent_of_their_mean_size": null}, "LDA against r²SCAN+rVV10": {"on_each_member's_sign": {"agree": 2, "disagree": 0}, "on_each_pair's_order": {"agree": 0, "disagree": 0, "too_close_to_tell": 1}, "mean_difference": -0.4, "mean_absolute_difference_as_percent_of_the_mean_size": 0.6, "mean_absolute_difference_in_changes_between_members_as_percent_of_their_mean_size": null}}}]}